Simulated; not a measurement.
{"formula": "La2ScHfAs4", "space_group": "P2/m", "property": "Bader charges", "method": {"name": "r²SCAN, with Bader's analysis of the density", "program": "our DFT code", "known_error": "In our tests on over 100 crystals, our DFT code's and VASP's mean charges of an element differed by 0.01 e in the median, and by about 0.3 e at most, in perchlorates, where our DFT code's match a calculation with all the electrons."}, "notes": ["A Bader charge is not an oxidation state: in a salt it's usually smaller, and in an alloy it also counts how the atoms share the space.", "Our own script averages the atoms' charges, and gives any maximum of the density on a bond between two like atoms of a non-metal or metalloid to those atoms.", "Electrons between the atoms, as in an electride, count as an atom's unless the density has a maximum there.", "The values leave out spin–orbit coupling."], "values": {"mean_charges_e": {"La": 1.58, "Sc": 1.67, "Hf": 1.84, "As": -1.67}, "mean_basin_volumes_Å3": {"La": 22.2, "Sc": 11.6, "Hf": 15.0, "As": 30.9}}, "structure": {"cell": {"a": 7.074, "b": 4.085, "c": 7.141, "beta": 109.22}, "sites": [["La", "1a", 0, 0, 0], ["La", "1e", 0.5, 0.5, 0], ["Sc", "1f", 0, 0.5, 0.5], ["Hf", "1g", 0.5, 0, 0.5], ["As", "2m", 0.2425, 0, 0.7185], ["As", "2n", 0.2632, 0.5, 0.2824]], "relaxed_in": "r²SCAN", "starting_structure": "a calculated one from the Alexandria database"}, "ground_state": {"method": "r²SCAN", "program": "our DFT code", "energy_above_hull_meV_per_atom": 27, "magnetic_order": "none"}, "run_times": {"this_property": ["Our DFT code, r²SCAN single point with Bader charges (8 atoms, 432 k-points): 18 s on 16 vCPUs (AMD EPYC)."]}}